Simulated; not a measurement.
{"formula": "MgPd2ZnAl2", "space_group": "P-3m1", "property": "orbital make-up of the electronic states", "method": {"name": "r²SCAN, with Löwdin's projections of the states", "program": "our DFT code", "known_error": "In our tests on 61 crystals, our DFT code and VASP agreed within 0.05 eV on a centre and 1 point on a share nine times in ten, but another choice of orbitals often changes a share by 10 to 60% of itself, and typically moves a centre by 0.1 eV, or by 0.3 for an early metal's d and 0.7 for a metal's p."}, "notes": ["Our DFT code projects the states on free atoms' orbitals, made orthogonal by Löwdin's method, and our own script averages over energy, so counts and shares are approximate.", "A shell's centre is the mean energy of the middle 80% of its filled states, over all its element's atoms, and its marks are the means around their 10% and 90% points. Its count includes its share of the bonds, so a formally empty shell has one too.", "In our tests against measurement (in arXiv:1505.05245 and arXiv:2007.11150), r²SCAN put the d states of Zn and Cd 1.6 to 3.2 eV too high.", "Energies are from the Fermi level, and states are counted down to −12 eV, or −17 for Zn 3d and Al 3p. A shell may have gaps between its marks, so its centre is a mean and needn't be a level. Weight in a distant band can pull a mark far out, and the centre too.", "Densities of states are of both spins, and are converged to about 5%, except beside narrow peaks and in dips. Those at the Fermi level are averaged over about 0.1 eV, so beside a steep edge they take in its tail.", "The rest of the states lies in shells that aren't named, such as most elements' outer s, or in no orbital, as between the atoms. Most metals' empty p shells aren't projected on, so their neighbours' counts and shares take in part of that weight."], "structure": {"cell": {"a": 4.369, "c": 5.394}, "sites": [["Mg", "1a", 0, 0, 0], ["Pd", "2d", "1/3", "2/3", 0.1967], ["Zn", "1b", 0, 0, 0.5], ["Al", "2d", "1/3", "2/3", 0.6832]], "relaxed_in": "r²SCAN", "starting_structure": "a calculated one from the Alexandria database"}, "values": {"filled_shells": {"Pd 4d": {"electrons_per_atom": 9.5, "centre_eV": -4.04, "lower_mark_eV": -5.5, "upper_mark_eV": -2.5}, "Zn 3d": {"electrons_per_atom": 9.9, "centre_eV": -8.29, "lower_mark_eV": -8.5, "upper_mark_eV": -7.9}, "Al 3p": {"electrons_per_atom": 2.7, "centre_eV": -3.94, "lower_mark_eV": -7.8, "upper_mark_eV": -0.8}}, "states_at_the_fermi_level_per_eV_per_atom": 0.21, "mean_states_per_eV_per_atom_in_ranges_from_the_fermi_level": {"−1.5 to 0 eV": 0.29, "−0.3 to 0 eV": 0.21, "0 to 0.3 eV": 0.23, "0 to 1.5 eV": 0.24}, "shares_at_the_fermi_level_percent": {"Al 3p": 47, "Pd 4d": 18, "Zn 3d": 1, "the rest": 34}, "states_at_the_fermi_level_per_eV_per_atom_of_its_element": {"Pd 4d": 0.12, "Zn 3d": 0.007, "Al 3p": 0.3}}, "ground_state": {"method": "r²SCAN", "program": "our DFT code", "energy_above_hull_meV_per_atom": 85, "magnetic_order": "none"}, "notes_on_the_results": {"notes": ["Within 1.5 eV of the Fermi level the density of states, per eV and atom and averaged over about 0.1 eV, is highest (0.38) at the lower end of that range. Within 1.5 eV of the Fermi level it is lowest (0.21) at +1.10 eV."]}, "run_times": {"this_property": ["Our DFT code, r²SCAN single point with density of states (6 atoms, 567 k-points, 3,468-point k-mesh for the density of states): 39 s on 4 vCPUs (Intel Xeon)."]}}